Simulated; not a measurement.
{"formula": "CaMg14CoO16", "space_group": "Pmmm", "property": "band gap", "method": {"name": "HSE06, without phonons or spin–orbit coupling", "program": "dft", "known_error": "In our tests on 44 magnetic insulators of 3d metals, HSE06 missed the measured gap, mostly an edge of absorption, by 0.7 eV on average, and was usually too wide."}, "notes": ["Excitations within a partly filled d shell can absorb light far below this gap.", "The remaining notes are on the crystal's structure and ground state.", "r²SCAN+U can choose the wrong magnetic order, or give one to a crystal that really has none."], "values": {"band_gap_eV": 4.64, "gap_type": null, "least_direct_gap_eV": null, "sizes_of_the_largest_moments_within_atomic_spheres_μB": {"Co": 2.57}}, "structure": {"cell": {"a": 4.274, "b": 8.489, "c": 8.508}, "sites": [["Ca", "1a", 0, 0, 0], ["Mg", "1c", 0, 0, 0.5], ["Mg", "1g", 0, 0.5, 0.5], ["Mg", "2o", 0.5, 0.256, 0], ["Mg", "2p", 0.5, 0.251, 0.5], ["Mg", "2s", 0.5, 0, 0.2558], ["Mg", "2t", 0.5, 0.5, 0.2503], ["Mg", "4u", 0, 0.2537, 0.2537], ["Co", "1e", 0, 0.5, 0], ["O", "1b", 0.5, 0, 0], ["O", "1d", 0.5, 0, 0.5], ["O", "1f", 0.5, 0.5, 0], ["O", "1h", 0.5, 0.5, 0.5], ["O", "2m", 0, 0.2619, 0], ["O", "2n", 0, 0.252, 0.5], ["O", "2q", 0, 0, 0.2637], ["O", "2r", 0, 0.5, 0.2567], ["O", "4v", 0.5, 0.2503, 0.2495]], "relaxed_in": "r²SCAN+U (U = 2.3 eV on Co)", "starting_structure": "a calculated one from the Materials Project"}, "ground_state": {"method": "r²SCAN+U", "program": "dft", "energy_above_hull_meV_per_atom": 37, "band_gap_eV": 3.48, "magnetic_order": "antiferromagnetic"}, "notes_on_the_results": {"notes": ["Whether the gap is direct is left open, since the calculated cell, of 64 atoms, is nearly 32 copies of a smaller one, whose bands it folds together."]}, "run_times": {"this_property": ["HSE06 single point with band energies (64 atoms, 12 k-points, bands at 6 k-points, spin-polarised): 2.4 min on 32 vCPUs (AMD EPYC)."]}}